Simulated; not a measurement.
{"formula": "Cs2HgI4", "space_group": "P2_1/m", "property": "Bader charges", "method": {"name": "r²SCAN+rVV10, with Bader's analysis of the density", "program": "our DFT code", "known_error": "In our tests on over 100 crystals, our DFT code's and VASP's mean charges of an element differed by 0.01 e in the median, and by about 0.3 e at most, in perchlorates, where our DFT code's match a calculation with all the electrons."}, "notes": ["Sites are numbered by element in the order of the structure's list, and are given only where an element's atoms differ by 0.05 e or more.", "A Bader charge is not an oxidation state: in a salt it's usually smaller, and in an alloy it also counts how the atoms share the space.", "Our own script averages the atoms' charges, and gives any maximum of the density on a bond between two like atoms of a non-metal or metalloid to those atoms.", "The values leave out spin–orbit coupling.", "The remaining notes are on the crystal's structure and ground state.", "A measured crystal that otherwise matches it is reported with a distortion to a lower symmetry, which the calculated one lacks.", "The gap of a halide in r²SCAN+rVV10 is typically 25 to 35% too narrow, by our tests.", "With spin–orbit coupling a gap in r²SCAN+rVV10 is usually too narrow, so it needn't be nearer the real one than the gap without."], "caution": "The crystal's structure or ground state is in some doubt; see the notes after the results.", "structure": {"cell": {"a": 7.736, "b": 8.291, "c": 10.994, "beta": 110.5}, "sites": [["Cs", "2e", 0.1578, 0.25, 0.4643], ["Cs", "2e", 0.7075, 0.25, 0.9084], ["Hg", "2e", 0.5906, 0.25, 0.2779], ["I", "2e", 0.2143, 0.25, 0.1364], ["I", "2e", 0.6907, 0.25, 0.5531], ["I", "4f", 0.235, 0.0169, 0.7863]], "relaxed_in": "r²SCAN+rVV10", "starting_structure": "a measured one from the Crystallography Open Database"}, "values": {"mean_charges_e": {"Cs": 0.83, "Hg": 0.4, "I": -0.52}, "charges_of_unlike_sites_e": {"I1": -0.5, "I2": -0.55, "I3": -0.51}, "mean_basin_volumes_Å3": {"Cs": 41.5, "Hg": 27.5, "I": 54.8}}, "ground_state": {"method": "r²SCAN+rVV10", "program": "our DFT code", "energy_above_hull_meV_per_atom": 0, "magnetic_order": "none"}, "notes_on_the_results": {"notes": ["The remaining notes are on the crystal's structure and ground state.", "Its volume ends 7% smaller than in the measured structure from which it began, which is beyond the usual error.", "The crystal's relaxation began in space group P2_1 with 14 atoms in the primitive cell, and ended within 0.03 Å of the higher symmetry of space group P2_1/m."]}, "run_times": {"this_property": ["Our DFT code, r²SCAN+rVV10 single point with Bader charges (14 atoms, 72 k-points): 30 s on 16 vCPUs (AMD EPYC)."]}}